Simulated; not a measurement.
{"formula": "NiTi3Sb2(PO4)6", "space_group": "R3", "property": "band gap", "method": {"name": "HSE06, without phonons or spin–orbit coupling, but for the values that name the coupling", "program": "dft", "known_error": "In our tests on 44 magnetic insulators of 3d metals, HSE06 missed the measured gap, mostly an edge of absorption, by 0.7 eV on average, and was usually too wide."}, "notes": ["The least direct gap is taken within one spin.", "HSE06's band edges were sought on its k-mesh, at points where the ground state's bands lie at or near their edges, and where its own levels pointed to a narrower gap. So a place that symmetry doesn't fix is usually taken from those bands, and is only rough.", "HSE06 can hold up moments and open a false gap in a compound that is really a metal, as many with one d electron or a mixed valence are.", "That is with the moments along c, and is only an estimate, since a magnet's band edges may be other states in the two methods.", "Coordinates of k are in the reciprocal axes of the conventional cell.", "The remaining notes are on the crystal's structure and ground state.", "r²SCAN+U can choose the wrong magnetic order, or give one to a crystal that really has none."], "caution": "The crystal's structure or ground state is in some doubt; see the notes after the results.", "values": {"band_gap_eV": 1.87, "gap_type": "indirect, but nearly direct", "valence_top_at": "zone-boundary point k = (0, 0, 1.5)", "conduction_bottom_at": "near k = (0.04, 0.25, 0.27)", "least_direct_gap_eV": 1.89, "least_direct_gap_at": "near k = (0.03, 0.23, 0.25)", "band_gap_with_spin_orbit_eV": 1.86, "sizes_of_the_largest_moments_within_atomic_spheres_μB": {"Ni": 1.71, "Ti": 0.75}}, "structure": {"cell": {"a": 8.428, "c": 23.224}, "sites": [["Ni", "3a", 0, 0, 0.009], ["Ti", "3a", 0, 0, 0.1996], ["Ti", "3a", 0, 0, 0.5024], ["Ti", "3a", 0, 0, 0.6988], ["Sb", "3a", 0, 0, 0.3729], ["Sb", "3a", 0, 0, 0.8825], ["P", "9b", 0.0024, 0.2902, 0.0947], ["P", "9b", 0.0431, 0.6667, 0.2635], ["O", "9b", 0.0265, 0.8127, 0.5406], ["O", "9b", -0.0182, 0.8055, 0.2569], ["O", "9b", 0.0568, 0.2089, 0.746], ["O", "9b", 0.0859, 0.2358, 0.0466], ["O", "9b", 0.1307, 0.4513, 0.8195], ["O", "9b", 0.1683, 0.7097, 0.3152], ["O", "9b", 0.1439, 0.5068, 0.1009], ["O", "9b", 0.1971, 0.7304, 0.6071]], "relaxed_in": "r²SCAN+U (U = 2.4 eV on Ni and 1.4 eV on Ti)", "starting_structure": "a calculated one from the Alexandria database"}, "ground_state": {"method": "r²SCAN+U", "program": "dft", "energy_above_hull_meV_per_atom": 62, "band_gap_eV": 0.92, "band_gap_with_spin_orbit_eV": 0.91, "magnetic_order": "ferromagnetic", "kind_of_order_is_decided_in_this_method": false}, "notes_on_the_results": {"notes": ["Both edges belong to the majority spin.", "The gap with spin–orbit coupling is HSE06's, less the 0.01 eV that the coupling takes from the gap in r²SCAN+U on this structure.", "The remaining notes are on the crystal's structure and ground state.", "The crystal's relaxation moved far from the starting structure.", "The magnetic order is undecided, since the lowest states are too close to rank with confidence."]}, "run_times": {"this_property": ["HSE06 single point with band energies (36 atoms, 16 k-points, bands at 4 k-points, spin-polarised): 2.2 min on 16 vCPUs (AMD EPYC)."]}}